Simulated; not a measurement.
{"series": "HBr splitting across the bonds of fluorosilicate glass (SiOF) with 7% F", "what_changes": "the bond", "about": "These values are gathered from the members' own records, and the series may have further members that aren't given here. A pair of members is compared in the methods that have both. The methods disagree on it if two put it in opposite orders, each by more than any stated margin, and it's otherwise too close to tell if one is within that margin. Signs are counted likewise. A percentage is null where the mean size is within the margin. Agreement between methods doesn't show that they're right.", "quantities": [{"quantity": "the lowest top over the free gas, in eV", "methods_and_checks": ["Plane-wave PAW DFT in VASP 6.6.1, at Γ, in periodic amorphous cells with no surface, which a learned potential quenched or annealed and DFT relaxed. The learned potential PET-MAD searched the bonds, and r²SCAN+rVV10 repeated a few. The other methods are single points at its structures. A molecule H–Y splits across a bond M–X, to give M–Y and X–H. It reacts, with no second one to help it, and energies have no zero-point term. A top is a path's highest saddle, and its barrier counts from the lowest minimum found before it, inside the film. A lowest value is among the few bonds that DFT repeated, and a typical one is a mean over about three near the potential's median. Energies over the free gas include the strain of making room in a cell of fixed volume, which a surface would spare, and which can outweigh the bonds' own energies in a dense film or for a large molecule. At a metal, Y usually ends among several cations, of which M is only one and needn't be the nearest, so a film's different bonds can give much the same products. In a silicate X may have no second Si, so that the reaction there cuts no bridge between two Si. These reactions missed our thin check against measurements: the lowest energies of reaction were about 1.1 eV (530%) too low, the measured ones lay between our lowest and typical ones, and one of three orders was wrong. In small molecules all four functionals put such tops about 0.2 eV (15%) under CCSD(T)'s, so their agreement doesn't bound the error. A typical value is also unsure by about 0.2 eV (11 to 27%), from the choice of bonds. In films with a metal, a harder search moved values by up to 0.4 eV (about half their size), and a large molecule's typical ones by far more."], "members": [{"member": "Si–F", "r²SCAN+rVV10": 1.39, "r²SCAN": 1.66, "rev-vdW-DF2": 1.3, "PBE0-D3(BJ)": 1.43}, {"member": "Si–O", "r²SCAN+rVV10": 0.95, "r²SCAN": 1.27, "rev-vdW-DF2": 0.88, "PBE0-D3(BJ)": 0.99}], "agreement": {"margin": 0.1, "all methods": {"on_each_member's_sign": {"agree": 2, "disagree": 0}, "on_each_pair's_order": {"agree": 1, "disagree": 0}}, "r²SCAN against r²SCAN+rVV10": {"on_each_member's_sign": {"agree": 2, "disagree": 0}, "on_each_pair's_order": {"agree": 1, "disagree": 0}, "mean_difference": 0.295, "mean_absolute_difference_as_percent_of_the_mean_size": 25.2, "mean_absolute_difference_in_changes_between_members_as_percent_of_their_mean_size": 11.4}, "rev-vdW-DF2 against r²SCAN+rVV10": {"on_each_member's_sign": {"agree": 2, "disagree": 0}, "on_each_pair's_order": {"agree": 1, "disagree": 0}, "mean_difference": -0.08, "mean_absolute_difference_as_percent_of_the_mean_size": 6.8, "mean_absolute_difference_in_changes_between_members_as_percent_of_their_mean_size": 4.5}, "PBE0-D3(BJ) against r²SCAN+rVV10": {"on_each_member's_sign": {"agree": 2, "disagree": 0}, "on_each_pair's_order": {"agree": 1, "disagree": 0}, "mean_difference": 0.04, "mean_absolute_difference_as_percent_of_the_mean_size": 3.4, "mean_absolute_difference_in_changes_between_members_as_percent_of_their_mean_size": 0.0}}}, {"quantity": "the barrier at the bond with the lowest top, in eV", "methods_and_checks": ["Plane-wave PAW DFT in VASP 6.6.1, at Γ, in periodic amorphous cells with no surface, which a learned potential quenched or annealed and DFT relaxed. The learned potential PET-MAD searched the bonds, and r²SCAN+rVV10 repeated a few. The other methods are single points at its structures. A molecule H–Y splits across a bond M–X, to give M–Y and X–H. It reacts, with no second one to help it, and energies have no zero-point term. A top is a path's highest saddle, and its barrier counts from the lowest minimum found before it, inside the film. A lowest value is among the few bonds that DFT repeated, and a typical one is a mean over about three near the potential's median. Energies over the free gas include the strain of making room in a cell of fixed volume, which a surface would spare, and which can outweigh the bonds' own energies in a dense film or for a large molecule. At a metal, Y usually ends among several cations, of which M is only one and needn't be the nearest, so a film's different bonds can give much the same products. In a silicate X may have no second Si, so that the reaction there cuts no bridge between two Si. These reactions missed our thin check against measurements: the lowest energies of reaction were about 1.1 eV (530%) too low, the measured ones lay between our lowest and typical ones, and one of three orders was wrong. In small molecules all four functionals put such tops about 0.2 eV (15%) under CCSD(T)'s, so their agreement doesn't bound the error. A typical value is also unsure by about 0.2 eV (11 to 27%), from the choice of bonds. In films with a metal, a harder search moved values by up to 0.4 eV (about half their size), and a large molecule's typical ones by far more."], "members": [{"member": "Si–F", "r²SCAN+rVV10": 1.81, "r²SCAN": 1.85, "rev-vdW-DF2": 1.71, "PBE0-D3(BJ)": 1.89}, {"member": "Si–O", "r²SCAN+rVV10": 1.33, "r²SCAN": 1.34, "rev-vdW-DF2": 1.22, "PBE0-D3(BJ)": 1.36}], "agreement": {"margin": 0.1, "all methods": {"on_each_member's_sign": {"agree": 2, "disagree": 0}, "on_each_pair's_order": {"agree": 1, "disagree": 0}}, "r²SCAN against r²SCAN+rVV10": {"on_each_member's_sign": {"agree": 2, "disagree": 0}, "on_each_pair's_order": {"agree": 1, "disagree": 0}, "mean_difference": 0.025, "mean_absolute_difference_as_percent_of_the_mean_size": 1.6, "mean_absolute_difference_in_changes_between_members_as_percent_of_their_mean_size": 6.3}, "rev-vdW-DF2 against r²SCAN+rVV10": {"on_each_member's_sign": {"agree": 2, "disagree": 0}, "on_each_pair's_order": {"agree": 1, "disagree": 0}, "mean_difference": -0.105, "mean_absolute_difference_as_percent_of_the_mean_size": 6.7, "mean_absolute_difference_in_changes_between_members_as_percent_of_their_mean_size": 2.1}, "PBE0-D3(BJ) against r²SCAN+rVV10": {"on_each_member's_sign": {"agree": 2, "disagree": 0}, "on_each_pair's_order": {"agree": 1, "disagree": 0}, "mean_difference": 0.055, "mean_absolute_difference_as_percent_of_the_mean_size": 3.5, "mean_absolute_difference_in_changes_between_members_as_percent_of_their_mean_size": 10.4}}}, {"quantity": "the lowest energy of reaction, in eV", "methods_and_checks": ["Plane-wave PAW DFT in VASP 6.6.1, at Γ, in periodic amorphous cells with no surface, which a learned potential quenched or annealed and DFT relaxed. The learned potential PET-MAD searched the bonds, and r²SCAN+rVV10 repeated a few. The other methods are single points at its structures. A molecule H–Y splits across a bond M–X, to give M–Y and X–H. It reacts, with no second one to help it, and energies have no zero-point term. A top is a path's highest saddle, and its barrier counts from the lowest minimum found before it, inside the film. A lowest value is among the few bonds that DFT repeated, and a typical one is a mean over about three near the potential's median. Energies over the free gas include the strain of making room in a cell of fixed volume, which a surface would spare, and which can outweigh the bonds' own energies in a dense film or for a large molecule. At a metal, Y usually ends among several cations, of which M is only one and needn't be the nearest, so a film's different bonds can give much the same products. In a silicate X may have no second Si, so that the reaction there cuts no bridge between two Si. These reactions missed our thin check against measurements: the lowest energies of reaction were about 1.1 eV (530%) too low, the measured ones lay between our lowest and typical ones, and one of three orders was wrong. In small molecules all four functionals put such tops about 0.2 eV (15%) under CCSD(T)'s, so their agreement doesn't bound the error. A typical value is also unsure by about 0.2 eV (11 to 27%), from the choice of bonds. In films with a metal, a harder search moved values by up to 0.4 eV (about half their size), and a large molecule's typical ones by far more."], "members": [{"member": "Si–F", "r²SCAN+rVV10": 0.49, "r²SCAN": 0.63, "rev-vdW-DF2": 0.39, "PBE0-D3(BJ)": 0.33}, {"member": "Si–O", "r²SCAN+rVV10": -0.2, "r²SCAN": 0.09, "rev-vdW-DF2": -0.27, "PBE0-D3(BJ)": -0.22}], "agreement": {"margin": 0.1, "all methods": {"on_each_member's_sign": {"agree": 1, "disagree": 0, "too_close_to_tell": 1}, "on_each_pair's_order": {"agree": 1, "disagree": 0}}, "r²SCAN against r²SCAN+rVV10": {"on_each_member's_sign": {"agree": 1, "disagree": 0, "too_close_to_tell": 1}, "on_each_pair's_order": {"agree": 1, "disagree": 0}, "mean_difference": 0.215, "mean_absolute_difference_as_percent_of_the_mean_size": 62.3, "mean_absolute_difference_in_changes_between_members_as_percent_of_their_mean_size": 21.7}, "rev-vdW-DF2 against r²SCAN+rVV10": {"on_each_member's_sign": {"agree": 2, "disagree": 0}, "on_each_pair's_order": {"agree": 1, "disagree": 0}, "mean_difference": -0.085, "mean_absolute_difference_as_percent_of_the_mean_size": 24.6, "mean_absolute_difference_in_changes_between_members_as_percent_of_their_mean_size": 4.3}, "PBE0-D3(BJ) against r²SCAN+rVV10": {"on_each_member's_sign": {"agree": 2, "disagree": 0}, "on_each_pair's_order": {"agree": 1, "disagree": 0}, "mean_difference": -0.09, "mean_absolute_difference_as_percent_of_the_mean_size": 26.1, "mean_absolute_difference_in_changes_between_members_as_percent_of_their_mean_size": 20.3}}}, {"quantity": "a typical top over the free gas, in eV", "methods_and_checks": ["Plane-wave PAW DFT in VASP 6.6.1, at Γ, in periodic amorphous cells with no surface, which a learned potential quenched or annealed and DFT relaxed. The learned potential PET-MAD searched the bonds, and r²SCAN+rVV10 repeated a few. The other methods are single points at its structures. A molecule H–Y splits across a bond M–X, to give M–Y and X–H. It reacts, with no second one to help it, and energies have no zero-point term. A top is a path's highest saddle, and its barrier counts from the lowest minimum found before it, inside the film. A lowest value is among the few bonds that DFT repeated, and a typical one is a mean over about three near the potential's median. Energies over the free gas include the strain of making room in a cell of fixed volume, which a surface would spare, and which can outweigh the bonds' own energies in a dense film or for a large molecule. At a metal, Y usually ends among several cations, of which M is only one and needn't be the nearest, so a film's different bonds can give much the same products. In a silicate X may have no second Si, so that the reaction there cuts no bridge between two Si. These reactions missed our thin check against measurements: the lowest energies of reaction were about 1.1 eV (530%) too low, the measured ones lay between our lowest and typical ones, and one of three orders was wrong. In small molecules all four functionals put such tops about 0.2 eV (15%) under CCSD(T)'s, so their agreement doesn't bound the error. A typical value is also unsure by about 0.2 eV (11 to 27%), from the choice of bonds. In films with a metal, a harder search moved values by up to 0.4 eV (about half their size), and a large molecule's typical ones by far more."], "members": [{"member": "Si–F", "note": "It's over 3 bonds.", "r²SCAN+rVV10": 1.62, "r²SCAN": 1.95, "rev-vdW-DF2": 1.58, "PBE0-D3(BJ)": 1.69}, {"member": "Si–O", "note": "It's over 3 bonds. M and X stay bonded at 1 of them.", "r²SCAN+rVV10": 1.66, "r²SCAN": 2.0, "rev-vdW-DF2": 1.62, "PBE0-D3(BJ)": 1.72}], "agreement": {"margin": 0.1, "all methods": {"on_each_member's_sign": {"agree": 2, "disagree": 0}, "on_each_pair's_order": {"agree": 0, "disagree": 0, "too_close_to_tell": 1}}, "r²SCAN against r²SCAN+rVV10": {"on_each_member's_sign": {"agree": 2, "disagree": 0}, "on_each_pair's_order": {"agree": 0, "disagree": 0, "too_close_to_tell": 1}, "mean_difference": 0.335, "mean_absolute_difference_as_percent_of_the_mean_size": 20.4, "mean_absolute_difference_in_changes_between_members_as_percent_of_their_mean_size": null}, "rev-vdW-DF2 against r²SCAN+rVV10": {"on_each_member's_sign": {"agree": 2, "disagree": 0}, "on_each_pair's_order": {"agree": 0, "disagree": 0, "too_close_to_tell": 1}, "mean_difference": -0.04, "mean_absolute_difference_as_percent_of_the_mean_size": 2.4, "mean_absolute_difference_in_changes_between_members_as_percent_of_their_mean_size": null}, "PBE0-D3(BJ) against r²SCAN+rVV10": {"on_each_member's_sign": {"agree": 2, "disagree": 0}, "on_each_pair's_order": {"agree": 0, "disagree": 0, "too_close_to_tell": 1}, "mean_difference": 0.065, "mean_absolute_difference_as_percent_of_the_mean_size": 4.0, "mean_absolute_difference_in_changes_between_members_as_percent_of_their_mean_size": null}}}, {"quantity": "a typical barrier, in eV", "methods_and_checks": ["Plane-wave PAW DFT in VASP 6.6.1, at Γ, in periodic amorphous cells with no surface, which a learned potential quenched or annealed and DFT relaxed. The learned potential PET-MAD searched the bonds, and r²SCAN+rVV10 repeated a few. The other methods are single points at its structures. A molecule H–Y splits across a bond M–X, to give M–Y and X–H. It reacts, with no second one to help it, and energies have no zero-point term. A top is a path's highest saddle, and its barrier counts from the lowest minimum found before it, inside the film. A lowest value is among the few bonds that DFT repeated, and a typical one is a mean over about three near the potential's median. Energies over the free gas include the strain of making room in a cell of fixed volume, which a surface would spare, and which can outweigh the bonds' own energies in a dense film or for a large molecule. At a metal, Y usually ends among several cations, of which M is only one and needn't be the nearest, so a film's different bonds can give much the same products. In a silicate X may have no second Si, so that the reaction there cuts no bridge between two Si. These reactions missed our thin check against measurements: the lowest energies of reaction were about 1.1 eV (530%) too low, the measured ones lay between our lowest and typical ones, and one of three orders was wrong. In small molecules all four functionals put such tops about 0.2 eV (15%) under CCSD(T)'s, so their agreement doesn't bound the error. A typical value is also unsure by about 0.2 eV (11 to 27%), from the choice of bonds. In films with a metal, a harder search moved values by up to 0.4 eV (about half their size), and a large molecule's typical ones by far more."], "members": [{"member": "Si–F", "note": "It's over 3 bonds.", "r²SCAN+rVV10": 1.94, "r²SCAN": 1.97, "rev-vdW-DF2": 1.85, "PBE0-D3(BJ)": 2.0}, {"member": "Si–O", "note": "It's over 3 bonds. M and X stay bonded at 1 of them.", "r²SCAN+rVV10": 1.94, "r²SCAN": 1.96, "rev-vdW-DF2": 1.84, "PBE0-D3(BJ)": 1.96}], "agreement": {"margin": 0.1, "all methods": {"on_each_member's_sign": {"agree": 2, "disagree": 0}, "on_each_pair's_order": {"agree": 0, "disagree": 0, "too_close_to_tell": 1}}, "r²SCAN against r²SCAN+rVV10": {"on_each_member's_sign": {"agree": 2, "disagree": 0}, "on_each_pair's_order": {"agree": 0, "disagree": 0, "too_close_to_tell": 1}, "mean_difference": 0.025, "mean_absolute_difference_as_percent_of_the_mean_size": 1.3, "mean_absolute_difference_in_changes_between_members_as_percent_of_their_mean_size": null}, "rev-vdW-DF2 against r²SCAN+rVV10": {"on_each_member's_sign": {"agree": 2, "disagree": 0}, "on_each_pair's_order": {"agree": 0, "disagree": 0, "too_close_to_tell": 1}, "mean_difference": -0.095, "mean_absolute_difference_as_percent_of_the_mean_size": 4.9, "mean_absolute_difference_in_changes_between_members_as_percent_of_their_mean_size": null}, "PBE0-D3(BJ) against r²SCAN+rVV10": {"on_each_member's_sign": {"agree": 2, "disagree": 0}, "on_each_pair's_order": {"agree": 0, "disagree": 0, "too_close_to_tell": 1}, "mean_difference": 0.04, "mean_absolute_difference_as_percent_of_the_mean_size": 2.1, "mean_absolute_difference_in_changes_between_members_as_percent_of_their_mean_size": null}}}, {"quantity": "a typical energy of reaction, in eV", "methods_and_checks": ["Plane-wave PAW DFT in VASP 6.6.1, at Γ, in periodic amorphous cells with no surface, which a learned potential quenched or annealed and DFT relaxed. The learned potential PET-MAD searched the bonds, and r²SCAN+rVV10 repeated a few. The other methods are single points at its structures. A molecule H–Y splits across a bond M–X, to give M–Y and X–H. It reacts, with no second one to help it, and energies have no zero-point term. A top is a path's highest saddle, and its barrier counts from the lowest minimum found before it, inside the film. A lowest value is among the few bonds that DFT repeated, and a typical one is a mean over about three near the potential's median. Energies over the free gas include the strain of making room in a cell of fixed volume, which a surface would spare, and which can outweigh the bonds' own energies in a dense film or for a large molecule. At a metal, Y usually ends among several cations, of which M is only one and needn't be the nearest, so a film's different bonds can give much the same products. In a silicate X may have no second Si, so that the reaction there cuts no bridge between two Si. These reactions missed our thin check against measurements: the lowest energies of reaction were about 1.1 eV (530%) too low, the measured ones lay between our lowest and typical ones, and one of three orders was wrong. In small molecules all four functionals put such tops about 0.2 eV (15%) under CCSD(T)'s, so their agreement doesn't bound the error. A typical value is also unsure by about 0.2 eV (11 to 27%), from the choice of bonds. In films with a metal, a harder search moved values by up to 0.4 eV (about half their size), and a large molecule's typical ones by far more."], "members": [{"member": "Si–F", "note": "It's over 3 bonds.", "r²SCAN+rVV10": 0.78, "r²SCAN": 0.96, "rev-vdW-DF2": 0.7, "PBE0-D3(BJ)": 0.63}, {"member": "Si–O", "note": "It's over 3 bonds. M and X stay bonded at 1 of them.", "r²SCAN+rVV10": 1.11, "r²SCAN": 1.45, "rev-vdW-DF2": 1.09, "PBE0-D3(BJ)": 1.15}], "agreement": {"margin": 0.1, "all methods": {"on_each_member's_sign": {"agree": 2, "disagree": 0}, "on_each_pair's_order": {"agree": 1, "disagree": 0}}, "r²SCAN against r²SCAN+rVV10": {"on_each_member's_sign": {"agree": 2, "disagree": 0}, "on_each_pair's_order": {"agree": 1, "disagree": 0}, "mean_difference": 0.26, "mean_absolute_difference_as_percent_of_the_mean_size": 27.5, "mean_absolute_difference_in_changes_between_members_as_percent_of_their_mean_size": 48.5}, "rev-vdW-DF2 against r²SCAN+rVV10": {"on_each_member's_sign": {"agree": 2, "disagree": 0}, "on_each_pair's_order": {"agree": 1, "disagree": 0}, "mean_difference": -0.05, "mean_absolute_difference_as_percent_of_the_mean_size": 5.3, "mean_absolute_difference_in_changes_between_members_as_percent_of_their_mean_size": 18.2}, "PBE0-D3(BJ) against r²SCAN+rVV10": {"on_each_member's_sign": {"agree": 2, "disagree": 0}, "on_each_pair's_order": {"agree": 1, "disagree": 0}, "mean_difference": -0.055, "mean_absolute_difference_as_percent_of_the_mean_size": 10.1, "mean_absolute_difference_in_changes_between_members_as_percent_of_their_mean_size": 57.6}}}]}